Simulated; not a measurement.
{"formula": "YMn2SiN", "space_group": "Cmcm", "property": "relaxed structure and formation energy", "method": {"name": "r²SCAN", "program": "dft", "known_error": "On magnetic metals in our tests, it missed measured formation enthalpies by 0.08 eV per atom and volumes by 2% on average. Its competing phases and elements may have used any of our builds. Put on one zero, their energies agreed within 0.13 meV per atom in nine of ten, but about one magnetic run in fifty ended in another state."}, "notes": ["A learned potential took the relaxation's first steps, and DFT finished it. No distortion of lower symmetry was looked for, except any that an order of spins or orbitals brings, so the crystal may be unstable against one.", "The hull is built from a list of measured and predicted phases of these elements, in the same method. Most of those were relaxed by a learned potential and then loosely by DFT, which in a few left the potential's cell as it was.", "In our tests the cohesive energies of 22 transition metals missed by 0.4 eV per atom on average, and a compound carries its elements' errors in proportion.", "The states at the Fermi level are averaged over about 0.1 eV.", "Our list of phases has no other structure of this formula, so none was compared.", "r²SCAN can give a metal moments that are too large, or that the real one lacks, and can choose the wrong order."], "values": {"formation_energy_eV_per_atom": -0.904, "energy_above_hull_meV_per_atom": 88, "cohesive_energy_eV_per_atom": 4.91, "band_gap_eV": 0.0, "states_at_fermi_level_per_eV_per_atom": 0.32, "unenhanced_sommerfeld_coefficient_mJ_per_K2_per_mol_of_atoms": 0.74, "density_g_per_cm3": 5.63, "volume_Å3_per_atom": 14.2, "magnetic_order": "antiferromagnetic", "kind_of_order_is_decided_in_this_method": true, "net_moment_μB_per_formula_unit": 0.0, "dimensions_of_bonding": 3, "is_polar": false, "nearest_neighbours_Å": {"Mn–N": 1.88, "Mn–Si": 2.41, "Y–N": 2.53}, "neighbours": {"Y": "4 N at 2.53 Å, 3 Si (1 at 3.11 and 2 at 3.12 Å), 8 Mn (4 at 3.12 and 4 at 3.18 Å) and 4 Y (2 at 3.50 and 2 at 3.66 Å)", "Mn": "1 N at 1.88 Å, 3 Si (2 at 2.41 and 1 at 2.44 Å), 3 Mn (2 at 2.77 and 1 at 2.83 Å) and 4 Y (2 at 3.12 and 2 at 3.18 Å)", "Si": "6 Mn (4 at 2.41 and 2 at 2.44 Å) and 3 Y (1 at 3.11 and 2 at 3.12 Å)", "N": "2 Mn at 1.88 Å (180° apart) and 4 Y at 2.53 Å [NMn₂Y₄ octahedron]"}, "shortest_distances_of_other_pairs_Å": {"Si–Si": 3.5}, "lowest_mixture_of_other_formulas": [{"formula": "Mn5Si3", "space_group": "P6_3/mcm", "share_of_atoms": 0.4, "formation_energy_eV_per_atom": -0.378, "structure_is_from": "the Materials Project"}, {"formula": "YN", "space_group": "Fm-3m", "share_of_atoms": 0.4, "formation_energy_eV_per_atom": -1.959, "structure_is_from": "the Materials Project"}, {"formula": "Mn3Si", "space_group": "I4/mmm", "share_of_atoms": 0.2, "formation_energy_eV_per_atom": -0.283, "structure_is_from": "our own calculations"}], "energy_above_that_mixture_meV_per_atom": 88}, "structure": {"cell": {"a": 3.497, "b": 11.38, "c": 7.136}, "sites": [["Y", "4c", 0, 0.4641, 0.25], ["Mn", "8f", 0, 0.1616, 0.0518], ["Si", "4c", 0, 0.7375, 0.25], ["N", "4a", 0, 0, 0]], "relaxed_in": "r²SCAN", "before_relaxation": {"source": "a calculated one from the Alexandria database", "space_group": "Cmcm", "cell": {"a": 3.609, "b": 10.617, "c": 6.997}, "sites": [["Y", "4c", 0, 0.4564, 0.25], ["Mn", "8f", 0, 0.1665, 0.0564], ["Si", "4c", 0, 0.7333, 0.25], ["N", "4a", 0, 0, 0]]}}, "notes_on_the_results": {"notes": ["Through its 4 N, Y shares edges with 4 Y, and corners with 4 Y (Y–N–Y 180°). That count leaves out Mn and Si.", "The formation energy is relative to hcp Y (ferromagnetic in r²SCAN, unlike the real metal; the moments lower that metal by about 40 meV per Y atom), antiferromagnetic δ-Mn (lower in r²SCAN than its usual form), diamond Si and N₂ molecules."]}, "run_times": {"relaxation_and_ground_state": ["The learned potential PET-OMat, first guess at the structure, which DFT may not use (10 atoms): 14 s on 4 vCPUs (AMD EPYC).", "r²SCAN single point, 10 runs (10 atoms): from 11 s (80 k-points, spin-polarised) to 34 s (240 k-points, spin-polarised, light settings) on 4 vCPUs, summing to 3.5 min.", "r²SCAN single point, 15 runs (spin-polarised): from 4 s (10 atoms, 240 k-points, light settings) to 22 s (20 atoms, 400 k-points) on 16 vCPUs, summing to 3.1 min.", "r²SCAN relaxation, 5 runs (spin-polarised): from 10 s (10 atoms, 288 k-points, 2 steps) to 33 s (10 atoms, 288 k-points, 12 steps) on 16 vCPUs, summing to 2.0 min.", "r²SCAN single point with band energies (20 atoms, 400 k-points, bands at 167 k-points, spin-polarised): 48 s on 16 vCPUs (Intel Xeon).", "Together these used 1.8 vCPU-hours."]}}